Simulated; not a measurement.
{"formula": "CrRhIr2", "space_group": "Ama2", "property": "Mössbauer parameters", "of": {"nucleus": "193Ir"}, "method": {"name": "r²SCAN", "program": "dft", "known_error": "These runs use the DFT code's usual PAW data, as the ground state did."}, "notes": ["The hyperfine field rests on the calculated magnetic order, leaves out its orbital and dipolar parts, which can be as large, and isn't given as a value. It has hardly been tested at this nucleus, and may be several times off.", "Spin–orbit coupling is left out, which can move the gradients at and beside Ir. In our tests it moved some heavy elements' by next to nothing, and Bi's in Bi₂Se₃ by over half.", "The gradients are those of the magnetic state, whose order, uneven filling of the orbitals or slight distortion can give a site a gradient or an asymmetry that the structure's symmetry forbids.", "The remaining notes are on the crystal's structure and ground state.", "r²SCAN puts the magnetic metals Cr, Fe and Co too low in energy beside many of their compounds, so one that has been made can seem unstable, most of all where that element is among its competing phases.", "A non-collinear magnetic order, of which none was calculated, may be lower.", "r²SCAN can give a metal moments that are too large, or that the real one lacks, and can choose the wrong order."], "caution": "The crystal's structure or ground state is in some doubt; see the notes after the results.", "structure": {"cell": {"a": 4.305, "b": 9.38, "c": 5.403}, "sites": [["Cr", "4b", 0.25, 0.1675, 0], ["Rh", "4b", 0.25, 0.4164, 0.2524], ["Ir", "4b", 0.25, 0.1685, 0.5008], ["Ir", "4b", 0.25, 0.4156, 0.7469]], "relaxed_in": "r²SCAN", "starting_structure": "a calculated one from the Open Quantum Materials Database"}, "values": {"sites": {"Ir1": {"isomer_shift_mm_per_s": 0.74, "quadrupole_splitting_mm_per_s": 0.77, "Vzz_1e21_V_per_m2": 4.92, "asymmetry": 0.3, "Vzz_axis": "at 77° to its shortest bond (to Cr)", "contact_hyperfine_field_T": null}, "Ir2": {"isomer_shift_mm_per_s": 0.74, "quadrupole_splitting_mm_per_s": 0.58, "Vzz_1e21_V_per_m2": 3.64, "asymmetry": 0.43, "Vzz_axis": "at 74° to its shortest bond (to Cr)", "contact_hyperfine_field_T": null}}, "mean_isomer_shift_mm_per_s": 0.74}, "ground_state": {"method": "r²SCAN", "program": "dft", "energy_above_hull_meV_per_atom": 34, "magnetic_order": "antiferromagnetic", "kind_of_order_is_decided_in_this_method": false}, "notes_on_the_results": {"notes": ["The parameters are for atoms at rest. Velocities are for the γ ray of 73 keV. The splitting has the sign of eQVzz, for the ground level's tabulated quadrupole moment Q of +751 mb (Stone, IAEA, INDC(NDS)-0833, 2021). A site's number counts its element's sites in the structure's order.", "At Ir1 the calculation gives a contact hyperfine field of size 21.9 T.", "At Ir2 the calculation gives a contact hyperfine field of size 19.4 T.", "By Löwdin's projections in the DFT code, Ir1's d orbitals hold 7.88 electrons, and dxy + dx²−y² − (dxz + dyz)/2 − dz² is −0.03, with z along the axis of Vzz; Ir2's d orbitals hold 7.86 electrons, and dxy + dx²−y² − (dxz + dyz)/2 − dz² is −0.03, with z along the axis of Vzz. These counts move charge from anions to cations, so they compare only between sites with like neighbours, and to about 0.03 electron. A positive imbalance makes Vzz more positive, but uneven p orbitals, which aren't counted, often outweigh it.", "The isomer shift is against Ir metal, from the density at the nucleus by a straight line that is fitted to the measured shifts of 7 sites. So few sites make the known error itself unsure, and five of them are complex ions, which we calculated in salts of our own choice.", "The remaining notes are on the crystal's structure and ground state.", "The magnetic order is undecided, since the lowest states are too close to rank with confidence.", "In its magnetic order, a distortion shifts atoms by up to 0.02 Å, which is averaged out in the structure that is given."]}, "run_times": {"this_property": ["r²SCAN single point with electric field gradients (16 atoms, 960 k-points, spin-polarised): 4.4 min on 16 vCPUs (Intel Xeon).", "r²SCAN single point with electric field gradients on a coarser k-mesh as a check (16 atoms, 405 k-points, spin-polarised): 77 s on 16 vCPUs (Intel Xeon).", "r²SCAN single point (16 atoms, 432 k-points, spin-polarised): 1.8 min on 16 vCPUs (AMD EPYC).", "Together these used 2.0 vCPU-hours."]}}